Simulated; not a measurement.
{"series": "Wet etching by peracetic acid, as an oxidant, with 3 further water molecules: Si–SiH₃, with H or NH₂ on the centre", "what_changes": "the number of NH₂ groups on the centre", "about": "These values are gathered from the members' own records, and the series may have further members that aren't given here. A pair of members is compared in the methods that have both. The methods disagree on it if two put it in opposite orders, each by more than any stated margin, and it's otherwise too close to tell if one is within that margin. Signs are counted likewise. A percentage is null where the mean size is within the margin. Agreement between methods doesn't show that they're right.", "quantities": [{"quantity": "the free-energy barrier at 25 °C, in kJ/mol, as the largest rise from the separate reactants, their complex or an intermediate", "methods_and_checks": ["Each cluster is a free molecule, whose name gives the bond that breaks after a dash, or as atoms 1 and 2 of its SMILES, and one step's rate isn't a film's etch rate. The functionals' values are def2-TZVPD single points by PySCF 2.15.1, in SMD water unless another continuum is named, on B3LYP-D4's structures, which a learned potential proposed, and with B3LYP-D4's vibrations. Any CCSD(T) is Psi4 1.11's DLPNO, with MP2's correction to the basis limit and ωB97M-V's solvation. The separate reactants are the cluster alone, and the etchant with its waters, each at 1 mol/L but for water, which is pure. Every method's barrier is along the path whose top is the lowest found by ωB97M-V, though it may start from a minimum beside that path, and every method's highest free energy is on that same path, which needn't be the lowest by the other methods. These calculations missed their check against measurements. ωB97M-V's barriers are 13 kJ/mol (17%) off on average for molecules in water, and order 49 of 53 clearly different pairs rightly, but its differences are about as far off as the measured ones are large. Against films' etch rates it's 27 kJ/mol (30%) off for Si, Ge and their compounds, and 44 (54%) too low for metals' oxides. It orders only 24 of 35 clear pairs of films rightly, and wrongly makes nitride faster than silica in dilute HF, and Ge slower than Si in H₂O₂.", "In our oxidations by peroxides, ωB97M-V is on average 14 kJ/mol (about 12% of the barrier) above CCSD(T) at 100 highest saddles whose O–O is over 1.7 Å, by up to 49, but on average level with it at 292 shorter ones. So a barrier with a long O–O is probably too high, and its choice between two mechanisms with unlike O–O lengths is unreliable.", "The products' complex is the lowest oxidised form that was found, which may lie further steps beyond the last saddle."]}, {"quantity": "the path's highest free energy above the separate reactants at 25 °C, in kJ/mol", "methods_and_checks": ["Each cluster is a free molecule, whose name gives the bond that breaks after a dash, or as atoms 1 and 2 of its SMILES, and one step's rate isn't a film's etch rate. The functionals' values are def2-TZVPD single points by PySCF 2.15.1, in SMD water unless another continuum is named, on B3LYP-D4's structures, which a learned potential proposed, and with B3LYP-D4's vibrations. Any CCSD(T) is Psi4 1.11's DLPNO, with MP2's correction to the basis limit and ωB97M-V's solvation. The separate reactants are the cluster alone, and the etchant with its waters, each at 1 mol/L but for water, which is pure. Every method's barrier is along the path whose top is the lowest found by ωB97M-V, though it may start from a minimum beside that path, and every method's highest free energy is on that same path, which needn't be the lowest by the other methods. These calculations missed their check against measurements. ωB97M-V's barriers are 13 kJ/mol (17%) off on average for molecules in water, and order 49 of 53 clearly different pairs rightly, but its differences are about as far off as the measured ones are large. Against films' etch rates it's 27 kJ/mol (30%) off for Si, Ge and their compounds, and 44 (54%) too low for metals' oxides. It orders only 24 of 35 clear pairs of films rightly, and wrongly makes nitride faster than silica in dilute HF, and Ge slower than Si in H₂O₂.", "In our oxidations by peroxides, ωB97M-V is on average 14 kJ/mol (about 12% of the barrier) above CCSD(T) at 100 highest saddles whose O–O is over 1.7 Å, by up to 49, but on average level with it at 292 shorter ones. So a barrier with a long O–O is probably too high, and its choice between two mechanisms with unlike O–O lengths is unreliable.", "The products' complex is the lowest oxidised form that was found, which may lie further steps beyond the last saddle."], "members": [{"member": "SiH₃–SiH₃", "ωB97M-V": 117.0, "PBE0-D3(BJ)": 103.9, "r²SCAN-D4": 75.4, "LC-ωPBE-D3(BJ)": 135.6, "CCSD(T)": 115.1, "ωB97M-V in C-PCM": 133.7}, {"member": "SiH₂(NH₂)–SiH₃", "ωB97M-V": 25.9, "PBE0-D3(BJ)": 22.3, "r²SCAN-D4": 17.1, "LC-ωPBE-D3(BJ)": 44.7, "ωB97M-V in C-PCM": 31.1}, {"member": "SiH(NH₂)₂–SiH₃", "ωB97M-V": 32.8, "PBE0-D3(BJ)": 32.2, "r²SCAN-D4": 26.0, "LC-ωPBE-D3(BJ)": 33.2, "ωB97M-V in C-PCM": 42.0}, {"member": "Si(NH₂)₃–SiH₃", "ωB97M-V": 35.8, "PBE0-D3(BJ)": 34.3, "r²SCAN-D4": 31.3, "LC-ωPBE-D3(BJ)": 33.5, "ωB97M-V in C-PCM": 46.2}], "agreement": {"margin": 4.0, "all methods": {"on_each_member's_sign": {"agree": 4, "disagree": 0}, "on_each_pair's_order": {"agree": 3, "disagree": 2, "too_close_to_tell": 1}}, "PBE0-D3(BJ) against ωB97M-V": {"on_each_member's_sign": {"agree": 4, "disagree": 0}, "on_each_pair's_order": {"agree": 5, "disagree": 0, "too_close_to_tell": 1}, "mean_difference": -4.7, "mean_absolute_difference_as_percent_of_the_mean_size": 8.9, "mean_absolute_difference_in_changes_between_members_as_percent_of_their_mean_size": 14.3}, "r²SCAN-D4 against ωB97M-V": {"on_each_member's_sign": {"agree": 4, "disagree": 0}, "on_each_pair's_order": {"agree": 5, "disagree": 0, "too_close_to_tell": 1}, "mean_difference": -15.4, "mean_absolute_difference_as_percent_of_the_mean_size": 29.2, "mean_absolute_difference_in_changes_between_members_as_percent_of_their_mean_size": 41.0}, "LC-ωPBE-D3(BJ) against ωB97M-V": {"on_each_member's_sign": {"agree": 4, "disagree": 0}, "on_each_pair's_order": {"agree": 3, "disagree": 2, "too_close_to_tell": 1}, "mean_difference": 8.88, "mean_absolute_difference_as_percent_of_the_mean_size": 19.0, "mean_absolute_difference_in_changes_between_members_as_percent_of_their_mean_size": 29.5}, "ωB97M-V in C-PCM against ωB97M-V": {"on_each_member's_sign": {"agree": 4, "disagree": 0}, "on_each_pair's_order": {"agree": 5, "disagree": 0, "too_close_to_tell": 1}, "mean_difference": 10.4, "mean_absolute_difference_as_percent_of_the_mean_size": 19.6, "mean_absolute_difference_in_changes_between_members_as_percent_of_their_mean_size": 12.9}}}, {"quantity": "the free energy of the whole reaction with the neutral reagent, between separate molecules with no explicit water at 25 °C, in kJ/mol", "methods_and_checks": ["Each cluster is a free molecule, whose name gives the bond that breaks after a dash, or as atoms 1 and 2 of its SMILES, and one step's rate isn't a film's etch rate. The functionals' values are def2-TZVPD single points by PySCF 2.15.1, in SMD water unless another continuum is named, on B3LYP-D4's structures, which a learned potential proposed, and with B3LYP-D4's vibrations. Any CCSD(T) is Psi4 1.11's DLPNO, with MP2's correction to the basis limit and ωB97M-V's solvation. The separate reactants are the cluster alone, and the etchant with its waters, each at 1 mol/L but for water, which is pure.", "Against eight measured equilibria, ωB97M-V's net reactions are 28 kJ/mol (109%) too favourable for the four in which HF replaces a borate's OH, and 6 (47%) off on average for the rest."], "members": [{"member": "SiH₃–SiH₃", "ωB97M-V": -506.0, "PBE0-D3(BJ)": -476.6, "r²SCAN-D4": -483.1, "LC-ωPBE-D3(BJ)": -495.3, "CCSD(T)": -512.7, "ωB97M-V in C-PCM": -506.3}, {"member": "SiH₂(NH₂)–SiH₃", "ωB97M-V": -538.1, "PBE0-D3(BJ)": -507.9, "r²SCAN-D4": -515.2, "LC-ωPBE-D3(BJ)": -527.2, "CCSD(T)": -544.4, "ωB97M-V in C-PCM": -538.1}, {"member": "SiH(NH₂)₂–SiH₃", "ωB97M-V": -547.9, "PBE0-D3(BJ)": -518.7, "r²SCAN-D4": -528.1, "LC-ωPBE-D3(BJ)": -536.7, "CCSD(T)": -554.4, "ωB97M-V in C-PCM": -547.5}, {"member": "Si(NH₂)₃–SiH₃", "ωB97M-V": -550.7, "PBE0-D3(BJ)": -520.9, "r²SCAN-D4": -530.0, "LC-ωPBE-D3(BJ)": -540.0, "CCSD(T)": -556.8, "ωB97M-V in C-PCM": -550.3}], "agreement": {"margin": 4.0, "all methods": {"on_each_member's_sign": {"agree": 4, "disagree": 0}, "on_each_pair's_order": {"agree": 5, "disagree": 0, "too_close_to_tell": 1}}, "PBE0-D3(BJ) against ωB97M-V": {"on_each_member's_sign": {"agree": 4, "disagree": 0}, "on_each_pair's_order": {"agree": 5, "disagree": 0, "too_close_to_tell": 1}, "mean_difference": 29.7, "mean_absolute_difference_as_percent_of_the_mean_size": 5.5, "mean_absolute_difference_in_changes_between_members_as_percent_of_their_mean_size": 2.4}, "r²SCAN-D4 against ωB97M-V": {"on_each_member's_sign": {"agree": 4, "disagree": 0}, "on_each_pair's_order": {"agree": 5, "disagree": 0, "too_close_to_tell": 1}, "mean_difference": 21.6, "mean_absolute_difference_as_percent_of_the_mean_size": 4.0, "mean_absolute_difference_in_changes_between_members_as_percent_of_their_mean_size": 8.0}, "LC-ωPBE-D3(BJ) against ωB97M-V": {"on_each_member's_sign": {"agree": 4, "disagree": 0}, "on_each_pair's_order": {"agree": 5, "disagree": 0, "too_close_to_tell": 1}, "mean_difference": 10.9, "mean_absolute_difference_as_percent_of_the_mean_size": 2.0, "mean_absolute_difference_in_changes_between_members_as_percent_of_their_mean_size": 1.2}, "CCSD(T) against ωB97M-V": {"on_each_member's_sign": {"agree": 4, "disagree": 0}, "on_each_pair's_order": {"agree": 5, "disagree": 0, "too_close_to_tell": 1}, "mean_difference": -6.4, "mean_absolute_difference_as_percent_of_the_mean_size": 1.2, "mean_absolute_difference_in_changes_between_members_as_percent_of_their_mean_size": 1.4}, "ωB97M-V in C-PCM against ωB97M-V": {"on_each_member's_sign": {"agree": 4, "disagree": 0}, "on_each_pair's_order": {"agree": 5, "disagree": 0, "too_close_to_tell": 1}, "mean_difference": 0.125, "mean_absolute_difference_as_percent_of_the_mean_size": 0.1, "mean_absolute_difference_in_changes_between_members_as_percent_of_their_mean_size": 1.7}}}]}